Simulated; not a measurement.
{"formula": "AgC3O4N", "space_group": "Pbca", "property": "band gap under pressure", "method": {"name": "r²SCAN, from cells of slightly less and more volume with the shape and atoms relaxed, at 0 K", "program": "dft", "known_error": "In our tests of r²SCAN on nine mostly stiff crystals without moments, the gap's dE/d ln V was on average 1.0 eV from the measured one and its dE/dP 7 meV per GPa, though a soft crystal's error per GPa can be many times that."}, "notes": ["The remaining notes are on the crystal's structure and ground state.", "r²SCAN puts Cu's and Ag's filled d levels too high, so such a compound's gap is typically 0.8 to 1.5 eV too narrow, and can close."], "structure": {"cell": {"a": 7.051, "b": 15.008, "c": 7.672}, "sites": [["Ag", "8c", 0.0802, 0.2083, 0.1002], ["C", "8c", 0.0145, 0.5956, 0.0377], ["C", "8c", 0.0707, 0.0296, 0.3304], ["C", "8c", 0.0768, 0.5628, 0.8742], ["O", "8c", 0.0155, 0.6748, 0.0843], ["O", "8c", 0.1312, 0.6089, 0.5929], ["O", "8c", 0.1366, 0.0616, 0.1959], ["O", "8c", 0.2319, 0.6928, 0.8045], ["N", "8c", 0.1504, 0.6234, 0.7502]], "relaxed_in": "r²SCAN", "starting_structure": "a measured one from the Crystallography Open Database"}, "values": {"gap_slope_with_pressure_meV_per_GPa": -84.7, "gap_slope_with_log_volume_eV": 2.53, "least_direct_gap_slope_with_log_volume_eV": 2.53, "hydrostatic_bulk_modulus_GPa": 29.9}, "ground_state": {"method": "r²SCAN", "program": "dft", "energy_above_hull_meV_per_atom": 613, "band_gap_eV": 1.32, "magnetic_order": "none"}, "notes_on_the_results": {"notes": ["With 2% less and more volume (steps of 0.02 in ln V), and the shape and atoms relaxed, the pressure changes by +0.65 and −0.54 GPa, which is a bulk modulus of 29.9 GPa. Each 1% of volume changes a by 1.03%, b by −0.03% and c by 0.00%.", "The r²SCAN gap changes by −52 meV when squeezed and by +49 meV when stretched, so dE/d ln V is 2.53 eV and dE/dP is −84.7 meV per GPa.", "The gap stays direct, so the least direct gap has nearly the same slope."]}, "run_times": {"this_property": ["r²SCAN relaxation in a fixed cell, 6 runs (72 atoms, 48 k-points): from 32 s (2 steps) to 95 s (7 steps) on 16 vCPUs (AMD EPYC), summing to 6.1 min.", "r²SCAN single point with band energies, 3 runs (72 atoms, 18 k-points, bands at 24 k-points): 24 to 31 s each on 16 vCPUs, summing to 85 s.", "Together these used 2.0 vCPU-hours."]}}